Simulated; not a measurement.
{"step": "Mo((CH3)3CN)* → Mo* + (CH3)3CN*", "face": "Mo(321)", "about": "Part of a network of reactions for the thermal atomic layer deposition of Mo on itself. The slab was cut from the crystal at rev-vdW-DF2's lattice (a = 3.149 Å), and is 8.2 Å thick, with its lowest 45% of atoms held. It has narrow (110) terraces, between close-packed steps. In rev-vdW-DF2's tests of this slab with Cl, CO and an adatom, a finer k-mesh than the energies' moved an energy of adsorption by up to 0.02 eV (0.9%), a wider cell (where the site was the same) by 0.010 eV (0.5%), and more held layers by 0.007 eV (0.4%), where the percentages are of those energies' mean size.", "method": "Plane-wave PAW DFT in our DFT code. rev-vdW-DF2 made the structures and vibrations, from starts that learned potentials proposed, and r²SCAN+rVV10, optB88-vdW and RPBE are single points on those structures. optB88-vdW is close kin to rev-vdW-DF2, so their agreement shows little, and RPBE has no dispersion, so it binds large fragments too weakly. A star marks what is adsorbed. Each fragment is alone in its cell on a clean face, where a film that grows is crowded and rough. Energies are electronic, with no zero-point energy unless they say so. The slab is Mo66, with its lowest 30 atoms held, in a cell of 1.11 nm² by 27.5 Å, with a dipole correction. Its k-mesh is 2×2 shifted for structures and 3×3 for energies, which are extrapolated from a Gaussian smearing of 0.2 eV. Each energy had a search for lower electronic states. rev-vdW-DF2's also tested for a magnet, and the other methods have spin only where it found one. Wavenumbers are with the slab held still, so by the reduced mass the stretch of a bond to one of its atoms is too low, by up to about half where that atom is much the lighter. Reactants and products are each at their lowest found, and apart, from runs that aren't among those timed here. Atoms count as bonded within 1.22 times the sum of their covalent radii plus 0.1 Å, and hollows of different stacking aren't told apart.", "search": "The learned potential PET-MAD began 18 scans and 40 guesses with the bonds half made, and refined the lowest, which it also tried at 24 other places. Another learned potential climbed from 32 copies of the lowest tops. DFT tried 1 of the lowest paths, and a lower one may exist. Moves between sites and conformers are taken to be faster than the step. One calculator jumped between all these structures, which is the likely cause of any warning on its trajectory's energy.", "known_errors": ["Against 15 barriers of small molecules on Ru, Rh, Ir and NiAl, derived from measurements (three are those of functionals that match molecular beams, one of them RPBE), the mean absolute error was 0.41 eV (46% of the mean size) in rev-vdW-DF2, 0.50 (55%) in r²SCAN+rVV10, 0.35 (39%) in optB88-vdW and 0.16 (18%) in RPBE. On average rev-vdW-DF2 put the 7 from the gas 0.56 eV (77%) too low, the 5 splittings on the surface 0.29 eV (31%) too low and the 3 recombinations 0.28 eV (22%) too high. In rev-vdW-DF2, 29 differences between them of over 0.2 eV (0.87 on average) were 58% off, and 86% had the right sign. So rev-vdW-DF2 missed our pass mark (0.2 eV and 25%, with differences under 50% off and 85% right in sign). RPBE met it. Trends between faces are barely tested. No measured case had a halogen, a precursor or a large ligand, or was on Mo or a silicide.", "In all 26 whole reactions that were checked against tabulated enthalpies (of metal halides, carbonyls and RuO₄), all four methods put the way from the gaseous precursor to the film too far uphill, by a mean 1.6 to 1.9 eV a molecule (47% to 57% of the mean size). Their spread doesn't show this error, and how it's shared among the steps is unknown.", "A random 162 steps were searched again on PET-MAD alone, about three times as hard and from another seed. In rev-vdW-DF2 its top was over 0.1 eV lower (about 14% of a typical barrier) in 24, and that much higher in 11. Only 10 of the lower ones were converged saddles that lead to the products, and those were at most 0.5 eV lower.", "As a test of the program alone, VASP made r²SCAN+rVV10 single points on the same structures for 1099 steps of smaller fragments without spin. Its barriers differed from our DFT code's by a mean 0.004 eV (0.6% of their mean size), and by at most 0.03."], "outcome": "The top is a saddle that was converged on DFT's forces, with a negative curvature along its mode. DFT relaxations from its two sides gave the structures before and after it. Those could stop at 0.05 eV/Å, so either may be a shelf and no true minimum.", "top_above_the_reactants_eV": {"rev-vdW-DF2": 0.64, "r²SCAN+rVV10": 0.72, "optB88-vdW": 0.61, "RPBE": 0.63, "range": "0.11 eV, 17% of their mean size (0.11 eV without RPBE)"}, "reaction_energy_eV": {"rev-vdW-DF2": 0.09, "r²SCAN+rVV10": 0.12, "optB88-vdW": 0.09, "RPBE": 0.2, "range": "0.11 eV, 88% of their mean size (0.03 eV without RPBE)", "signs": "agree"}, "rates": {"about": "By transition-state theory, at kT/h over the highest in free energy of the top and the two sides, with no tunnelling, diffusion or count of equivalent paths. Where two fragments meet, a constant is per site, and is to be multiplied by both coverages. The adsorbate's atoms vibrate harmonically on a rigid slab, with imaginary modes and those under 50 cm⁻¹ raised to that, which understates the entropy of what is loosely bound.", "°C": [200, 300, 400], "forward": {"rev-vdW-DF2_zero_point_change_to_the_top_eV": -0.01, "rev-vdW-DF2_prefactor_over_the_top_at_300_°C_per_s": "4.5e+12", "log10_rate_constant_per_s": {"rev-vdW-DF2": [6.0, 7.1, 8.0], "r²SCAN+rVV10": [5.1, 6.4, 7.4], "optB88-vdW": [6.2, 7.3, 8.2], "RPBE": [6.1, 7.2, 8.1], "range": [1.1, 0.9, 0.8], "range_without_RPBE": [1.1, 0.9, 0.8]}}, "backward": {"rev-vdW-DF2_zero_point_change_to_the_top_eV": 0.0, "rev-vdW-DF2_prefactor_over_the_top_at_300_°C_per_s": "3.5e+12", "log10_rate_constant_per_s": {"rev-vdW-DF2": [6.7, 7.7, 8.5], "r²SCAN+rVV10": [6.2, 7.3, 8.1], "optB88-vdW": [7.0, 8.0, 8.6], "RPBE": [8.0, 8.8, 9.4], "range": [1.8, 1.5, 1.3], "range_without_RPBE": [0.8, 0.7, 0.5]}}}, "in_rev-vdW-DF2": {"apart": {"Mo((CH3)3CN)*": "Mo to 6 Mo; N to 2 Mo", "Mo*": "Mo to 6 Mo", "(CH3)3CN*": "N to 3 Mo"}, "along_the_path": {"before": {"eV_against_the_top_on_the_structures_mesh": -0.64, "parting_Mo1–N15_Å": 2.11, "bonded": "Mo to 6 Mo; N to 2 Mo"}, "top": {"eV_against_the_top_on_the_structures_mesh": 0.0, "parting_Mo1–N15_Å": 3.16, "bonded": "Mo to 6 Mo; N to 2 Mo"}, "after": {"eV_against_the_top_on_the_structures_mesh": -0.47, "parting_Mo1–N15_Å": 3.76, "bonded": "Mo to 6 Mo; N to 3 Mo"}}, "at_the_top": {"bonds_to_the_slab_Å": {"Mo1–Mo(s)": [2.38, 2.51, 2.83, 2.85, 2.97, 3.12], "N15–Mo(s)": [2.01, 2.02]}, "own_bonds_Å": {"C2–C6": 1.54, "C6–C7": 1.53, "C6–C11": 1.53, "C6–N15": 1.47}, "bader_charge_e": -0.9, "bader_charges_e": {"Mo1": -0.05, "C2": 0.02, "C6": 0.35, "C7": 0.01, "C11": 0.01, "N15": -1.18}, "work_function_eV": {"clean": 4.45, "with_it": 3.94}, "d_band_centre_of_the_bonded_atoms_when_clean_eV": -0.2, "largest_move_of_a_slab_atom_Å": 0.13, "wavenumbers_cm-1": "86i 32 65 73 75 110 209 213 227 239 291 294 340 367 467 492 553 769 894 898 930 940 1004 1012 1153 1187 1201 1331 1340 1367 1412 1416 1421 1437 1438 1449 2911 2915 2921 2981 2984 2989 2997 2999 3006", "structure_Å": "Mo1 0.00 0.00 0.67; C2 -1.86 -1.24 3.69; H3 -2.03 -1.42 4.76; H4 -0.77 -1.32 3.50; H5 -2.19 -0.22 3.44; C6 -2.62 -2.28 2.84; C7 -2.15 -3.69 3.20; H8 -2.33 -3.90 4.27; H9 -2.68 -4.44 2.60; H10 -1.07 -3.81 3.01; C11 -4.13 -2.15 3.10; H12 -4.69 -2.87 2.47; H13 -4.36 -2.36 4.16; H14 -4.48 -1.14 2.86; N15 -2.33 -1.99 1.43; Mo(s) -0.94 0.08 -1.51; Mo(s) 1.12 -1.81 -1.41; Mo(s) 2.02 0.63 -0.68; Mo(s) 0.04 2.49 -0.67; Mo(s) -2.99 -0.65 0.08; Mo(s) -0.96 -2.62 0.09"}}, "run_times": ["a search for a fragment's poses with the learned potential PET-MAD (81 atoms): 559 s on 16 vCPUs (Intel Xeon).", "a search for a step's saddles with the learned potential PET-MAD (81 atoms): 617 s on 16 vCPUs (AMD EPYC).", "rev-vdW-DF2 search for a saddle and its ends in our DFT code, with the learned potential PET-MAD choosing the steps (81 atoms): 773 s on 16 vCPUs (AMD EPYC).", "rev-vdW-DF2 relaxation of a slab in our DFT code (66 atoms): 29 s on 16 vCPUs (AMD EPYC).", "rev-vdW-DF2 single point on a slab in our DFT code, with a search for lower electronic states, 3 runs (66 to 81 atoms): 27 to 738 s each on 16 vCPUs (AMD EPYC, Intel Xeon).", "r²SCAN+rVV10 single point on a slab in our DFT code, with a search for lower electronic states, 2 runs (66 to 81 atoms): 185 to 199 s each on 16 vCPUs (AMD EPYC).", "optB88-vdW single point on a slab in our DFT code, with a search for lower electronic states, 2 runs (66 to 81 atoms): 40 to 110 s each on 16 vCPUs (AMD EPYC).", "RPBE single point on a slab in our DFT code, with a search for lower electronic states, 2 runs (66 to 81 atoms): 35 to 54 s each on 16 vCPUs (AMD EPYC).", "searches for saddles and their ends with a learned potential, and not DFT (81 atoms): 32 s on one shared H100.", "rev-vdW-DF2 force constants of an adsorbate by finite differences in our DFT code, 3 runs (81 atoms): 513 to 1,118 s each on 16 vCPUs (AMD EPYC)."]}